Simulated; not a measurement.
{"formula": "AgC3N2H6S", "space_group": "P-1", "property": "band gap", "method": {"name": "HSE06, without phonons or spin–orbit coupling, but for the values that name the coupling", "program": "dft"}, "notes": ["HSE06's band edges were sought on its k-mesh, at points where the ground state's bands lie at or near their edges, and where its own levels pointed to a narrower gap. So a place that symmetry doesn't fix is usually taken from those bands, and is only rough.", "Coordinates of k are in the reciprocal axes of the conventional cell."], "values": {"band_gap_eV": 4.41, "gap_type": "indirect", "valence_top_at": "zone-boundary point k = (0.5, 0, 0)", "conduction_bottom_at": "zone-boundary point k = (0, 0.5, 0)", "least_direct_gap_eV": 4.72, "least_direct_gap_at": "near k = (0.14, −0.33, 0.01)", "band_gap_with_spin_orbit_eV": 4.39}, "structure": {"cell": {"a": 5.909, "b": 6.994, "c": 7.371, "alpha": 73.72, "beta": 70.31, "gamma": 81.85}, "sites": [["Ag", "2i", 0.0287, 0.1491, 0.1051], ["C", "2i", 0.3915, 0.7541, 0.1337], ["C", "2i", 0.4621, 0.0629, 0.4116], ["C", "2i", 0.4997, 0.7169, 0.6337], ["N", "2i", 0.2424, 0.6766, 0.6912], ["N", "2i", 0.3988, 0.2592, 0.9345], ["H", "2i", 0.1904, 0.7002, 0.5679], ["H", "2i", 0.2215, 0.5295, 0.7613], ["H", "2i", 0.2708, 0.0466, 0.4383], ["H", "2i", 0.3956, 0.3421, 0.4953], ["H", "2i", 0.4381, 0.9907, 0.7216], ["H", "2i", 0.4358, 0.3632, 0.242], ["S", "2i", 0.0977, 0.7668, 0.2354]], "relaxed_in": "r²SCAN+rVV10", "starting_structure": "a measured one from the Crystallography Open Database"}, "ground_state": {"method": "r²SCAN+rVV10", "program": "dft", "energy_above_hull_meV_per_atom": 168, "band_gap_eV": 3.43, "magnetic_order": "none"}, "notes_on_the_results": {"notes": ["The gap with spin–orbit coupling is HSE06's, less the 0.02 eV that the coupling takes from the gap in r²SCAN on this structure.", "The remaining notes are on the crystal's structure and ground state.", "Its volume ends 6% smaller than in the measured structure from which it began. The calculation leaves out thermal and zero-point expansion."], "on_the_method": {"known_error": "In our tests on crystals other than halides to which it gave 4 to 6 eV, HSE06 missed 14 measured band gaps by 0.4 eV on average, nearly always too narrow, and 28 edges of absorption by as much, either way."}}, "run_times": {"this_property": ["HSE06 single point with band energies (26 atoms, 24 k-points, bands at 5 k-points): 22 s on 16 vCPUs (AMD EPYC).", "r²SCAN single point (26 atoms, 36 k-points): 14 s on 4 vCPUs (AMD EPYC).", "r²SCAN single point (26 atoms, 175 k-points): 17 s on 16 vCPUs (AMD EPYC).", "r²SCAN single point with band energies, 2 runs (26 atoms, 36 k-points): 8 s (bands at 156 k-points) and 10 s (bands at 59 k-points) on 16 vCPUs (AMD EPYC).", "r²SCAN+SOC single point with band energies (26 atoms, 36 k-points, with a search for the band edges over many further k-points): 13 s on 16 vCPUs (AMD EPYC).", "Together these used 20 vCPU-minutes.", "Of these, the runs added for a study of the band edges with spin–orbit coupling (methods run: r²SCAN, r²SCAN+SOC) used 14 vCPU-minutes.", "A calculation may also rest on runs that weren't added for it."]}}